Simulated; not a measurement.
{"formula": "RbBe2P3O10", "space_group": "C2/c", "property": "point defect", "of": {"defect": "interstitial H"}, "method": {"name": "r²SCAN supercell at one k-point, searched from several starting structures in PBEsol, corrected for its size, and set against HSE06's band edges", "program": "VASP 6.6.1, with our DFT code for the band edges and the permittivity, and pydefect 0.10.1 for the correction", "known_error": "Hydrogen's levels were 0.07 eV from measured ones on average in eight semiconductors, though in wide gaps it came out deep where a shallow state is also seen; formation energies were 0.5 eV off for Schottky and Frenkel pairs, nearly all in halides, and a like calculation of neutral oxygen vacancies was 0.8 eV off."}, "notes": ["Charges from +1 to −1 were calculated, in a supercell of 128 atoms whose images lie 12.2 Å apart. There, at one mean-value k-point, away from Γ, VASP relaxed eleven defect structures with PBEsol, and then, with r²SCAN, the best at each charge that the defect held. A relaxation stops, often at its first step in the second functional, once it is predicted to gain under 4 meV more in the first or 8 meV in the second, and that gain is counted. One that runs out of steps may have up to 50 meV left. The size correction (after Kumagai and Oba) uses a static permittivity of 4.7 to 6.1 by axis.", "Only its likeliest places were calculated, so a lower one may have been missed. Only the nearest neighbours are listed, so longer bonds may be left out. HSE06 often makes so wide a gap too narrow, by a few tenths of an eV or, in the widest, by over 2 eV, so levels may lie further from one edge or both than is given, and one just inside the true gap may be missed. The edges' error also passes into the formation energies of charged states, and of those with a shallow or localised carrier.", "The remaining notes are on the crystal's structure and ground state.", "The gap in r²SCAN is typically 20 to 30% too narrow, by our tests."], "structure": {"cell": {"a": 12.213, "b": 8.715, "c": 8.956, "beta": 117.4}, "sites": [["Rb", "4e", 0, 0.2001, 0.25], ["Be", "8f", 0.2438, 0.0438, 0.0623], ["P", "4e", 0, 0.6188, 0.25], ["P", "8f", 0.1828, 0.1849, 0.7467], ["O", "8f", 0.0486, 0.2709, 0.6523], ["O", "8f", 0.106, 0.4727, 0.8763], ["O", "8f", 0.1707, 0.0675, 0.8625], ["O", "8f", 0.1955, 0.115, 0.6018], ["O", "8f", 0.2246, 0.1893, 0.1629]], "relaxed_in": "r²SCAN", "starting_structure": "a measured one from the Crystallography Open Database"}, "values": {"host_band_gap_eV": 7.6, "stable_charges": [1, -1], "transition_levels": [{"charges": "+1/-1", "above_valence_band_eV": 4.08, "below_conduction_band_eV": 3.52}], "formation_energy_with_fermi_level_at_valence_band_top_eV": {"+1": -2.13, "-1": 6.03}, "formation_energy_with_fermi_level_in_mid_gap_eV": 1.67, "growth_for_these_energies": {"favours_the_defect": "most", "chemical_potentials_from_elements_at_0_K_eV": {"H": -0.71}, "in_equilibrium_with": ["H₂ gas at 1000 K and 1 bar"]}}, "ground_state": {"method": "r²SCAN", "program": "our DFT code", "energy_above_hull_meV_per_atom": 0, "magnetic_order": "none"}, "notes_on_the_results": {"notes": ["Aligned by the mean electrostatic potential, HSE06's valence-band top lies 0.87 eV below r²SCAN's, and its conduction-band bottom 0.31 eV above r²SCAN's, whose gap is 6.42 eV with the supercell's settings. Unless it is said below, a deep level stays put while those edges move, so its depth changes by that edge's shift.", "The level (+1/−1) takes more than one electron at once (negative U), and there the charge 0 lies 2.07 eV higher.", "At a charge of +1, it has 1 O at 1.11 Å. At a charge of −1, it has 1 P at 1.40 Å, and one P atom has moved 1.0 Å towards it.", "With the Fermi level at the valence-band top, the formation energy is 4.02 eV at a charge of 0. By these runs that charge is never stable.", "H₂ is taken as no richer than at 1000 K and 1 bar, and all else is at 0 K. Steam and hydrogen's other gaseous compounds are counted only as solids at 0 K, so in a crystal that hydrogen reduces easily the true formation energy is higher. With the Fermi level less than 2.13 eV above the valence-band top, or less than 1.57 eV below the conduction-band bottom, its energy is below zero, so it would form until it had pushed the Fermi level back."]}, "run_times": {"this_property": ["Our DFT code, r²SCAN single point (32 atoms, 3×3×3 k-mesh): 12 s on 4 vCPUs (AMD EPYC).", "Our DFT code, HSE06 single point with band energies (32 atoms, 16 k-points, bands at 1 k-point): 68 s on 16 vCPUs (AMD EPYC).", "Our DFT code, r²SCAN single point with band energies (32 atoms, 48 k-points, bands at 4 k-points): 10 s on 16 vCPUs (AMD EPYC).", "Our DFT code, r²SCAN DFPT Γ-point phonons, permittivity and Born charges with their ground state (32 atoms, 3×3×3 k-mesh, further k-points of its own for the field's response): 52 s on 16 vCPUs (AMD EPYC).", "pydefect, finite-size charge corrections, 11 runs: 2 to 6 s each on 4 vCPUs, summing to 31 s.", "Its runs, timed or not, include those on the perfect crystal, and any on an element, but not those behind its hull of competing phases."]}}